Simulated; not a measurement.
{"formula": "Ta3V7Si6", "space_group": "P-62m", "property": "Bader charges", "method": {"name": "r²SCAN, with Bader's analysis of the density", "program": "our DFT code", "known_error": "In our tests on over 100 crystals, our DFT code's and VASP's mean charges of an element differed by 0.01 e in the median, and by about 0.3 e at most, in perchlorates, where our DFT code's match a calculation with all the electrons."}, "notes": ["Sites are numbered by element in the order of the structure's list, and are given only where an element's atoms differ by 0.05 e or more.", "A Bader charge is not an oxidation state: in a salt it's usually smaller, and in an alloy it also counts how the atoms share the space.", "Our own script averages the atoms' charges, and gives any maximum of the density on a bond between two like atoms of a non-metal or metalloid to those atoms.", "Electrons between the atoms, as in an electride, count as an atom's unless the density has a maximum there.", "The values leave out spin–orbit coupling.", "The remaining notes are on the crystal's structure and ground state.", "r²SCAN can give a metal moments that are too large, or that the real one lacks, and can choose the wrong order."], "values": {"mean_charges_e": {"Ta": 0.75, "V": 0.84, "Si": -1.36}, "charges_of_unlike_sites_e": {"V1": 0.9, "V2": 0.79}, "mean_basin_volumes_Å3": {"Ta": 15.7, "V": 10.6, "Si": 16.9}}, "structure": {"cell": {"a": 7.262, "c": 4.871}, "sites": [["Ta", "3f", 0.2343, 0, 0], ["V", "3g", 0.7454, 0, 0.5], ["V", "4h", "1/3", "2/3", 0.2515], ["Si", "3f", 0.5929, 0, 0], ["Si", "3g", 0.3946, 0, 0.5]], "relaxed_in": "r²SCAN", "starting_structure": "a calculated one from the Materials Project"}, "ground_state": {"method": "r²SCAN", "program": "our DFT code", "energy_above_hull_meV_per_atom": 21, "magnetic_order": "ferromagnetic"}, "run_times": {"this_property": ["Our DFT code, r²SCAN single point with Bader charges (16 atoms, 576 k-points, spin-polarised): 55 s on 16 vCPUs (AMD EPYC)."]}}